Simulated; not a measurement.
{"series": "V adatoms on Ge(100), with different endings", "what_changes": "the surface's ending", "about": "These values are gathered from the members' own records, and the series may have further members that aren't given here. A pair of members is compared in the methods that have both. The methods disagree on it if two put it in opposite orders, each by more than any stated margin, and it's otherwise too close to tell if one is within that margin. Signs are counted likewise. A percentage is null where the mean size is within the margin. Agreement between methods doesn't show that they're right.", "quantities": [{"quantity": "adsorption energy, in eV", "methods_and_checks": ["Plane-wave PAW in the DFT code. Sites and paths were searched on a learned potential that was corrected to each member's first method, and were converged in every semilocal one, while any hybrid's values are single points. An adsorption energy is from the clean slab and the free atom, and is negative where the atom binds. Against 26 measured adsorption energies of metal atoms, nearly all on metals, r²SCAN+rVV10's median error is 26% (0.53 eV; always guessing the measured median gives 15%), and it binds too strongly in 21. That misses our mark of 10%."], "members": [{"member": "Ge(100)-(2×1), with one H on each dimer atom", "note": "Its own record lists a doubt. The search's lowest site opens no bond of the surface's caps. A separate start, with the atom inside one of the surface's bonds to H, ended with one Ge–H bond open, 0.97 eV higher in r²SCAN+rVV10. That is only a local minimum, and the search itself converged a lower one with such a bond open, 0.44 eV above its lowest site.", "r²SCAN+rVV10": -3.291, "rev-vdW-DF2": -3.803, "PBEsol": -4.051, "HSE06+D3(BJ)": -3.16}, {"member": "bare Ge(100), with buckled dimers (p(2×2))", "note": "Its own record lists a doubt, and the adatom is only metastable on the surface. A rearranged structure has an adsorption energy of -4.60 eV in r²SCAN+rVV10.", "r²SCAN+rVV10": -4.043, "rev-vdW-DF2": -4.511, "PBEsol": -4.921, "HSE06+D3(BJ)": -3.213}], "agreement": {"margin": 0.02, "all methods": {"on_each_member's_sign": {"agree": 2, "disagree": 0}, "on_each_pair's_order": {"agree": 1, "disagree": 0}}, "rev-vdW-DF2 against r²SCAN+rVV10": {"on_each_member's_sign": {"agree": 2, "disagree": 0}, "on_each_pair's_order": {"agree": 1, "disagree": 0}, "mean_difference": -0.49, "mean_absolute_difference_as_percent_of_the_mean_size": 13.4, "mean_absolute_difference_in_changes_between_members_as_percent_of_their_mean_size": 5.9}, "PBEsol against r²SCAN+rVV10": {"on_each_member's_sign": {"agree": 2, "disagree": 0}, "on_each_pair's_order": {"agree": 1, "disagree": 0}, "mean_difference": -0.819, "mean_absolute_difference_as_percent_of_the_mean_size": 22.3, "mean_absolute_difference_in_changes_between_members_as_percent_of_their_mean_size": 15.7}, "HSE06+D3(BJ) against r²SCAN+rVV10": {"on_each_member's_sign": {"agree": 2, "disagree": 0}, "on_each_pair's_order": {"agree": 1, "disagree": 0}, "mean_difference": 0.48, "mean_absolute_difference_as_percent_of_the_mean_size": 13.1, "mean_absolute_difference_in_changes_between_members_as_percent_of_their_mean_size": 93.0}}}]}